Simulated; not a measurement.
{"step": "H in the O vacancy → the vacancy + H on a nearby anion, in a cell of charge +1", "site": "a vacancy of O", "place": "1.2 Å into the amorphous HfO₂ from interface 2, amorphous In₃GaZn₂O₈ over amorphous HfO₂", "stack": "amorphous HfO₂ on amorphous In₃GaZn₂O₈", "series": ["the reactions of one O vacancy (at O204, a vacancy of O) in a stack of amorphous HfO₂ on amorphous In₃GaZn₂O₈, by the reagent", "the step H in the O vacancy → the vacancy + H on a nearby anion, in a cell of charge +1, at the O vacancy of amorphous HfO₂ in a stack of amorphous HfO₂ on amorphous In₃GaZn₂O₈, by its depth at interface 2, amorphous In₃GaZn₂O₈ over amorphous HfO₂", "H in the O vacancy → the vacancy + H on a nearby anion, in a cell of charge +1, at the vacancy that O204 leaves in a stack of amorphous HfO₂ on amorphous InGa₃Zn₂O₈, and in stacks made from the same glass, by the channel's share of In among In and Ga"], "model": "The clean cell has 260 atoms and is 11.0 × 11.0 Å in the plane. It repeats 14 Å of amorphous In₃GaZn₂O₈ and 12 Å of amorphous HfO₂, with no vacuum. The periodic stack has 14 Å of amorphous In₃GaZn₂O₈ and 12 Å of amorphous HfO₂, with two abrupt interfaces and no hydrogen. Both glasses were melted and quenched together, with walls to keep their cations from mixing, on the learned potential NEP89, and then annealed on the learned potential PET-MAD, while a restraint kept the layers from polarising along the normal. This one was chosen from 8 that r²SCAN relaxed, by their energies, gaps, built-in fields and odd coordinations. It was quenched as InGaZnO₄, and In then replaced half of the Ga, evenly in depth and on the sites with more neighbours. r²SCAN aged it by keeping whichever of 812 local disturbances lowered it, and relaxed its atoms and its period at a fixed area. The glass rearranged on that replacement, with atoms moving by up to 2.3 Å, so a site may have other neighbours than in the InGaZnO₄ stack. The disorder of so small a cell leaves a built-in field of about 0.4 V/nm in the amorphous In₃GaZn₂O₈, in r²SCAN. It is one model of many possible local structures.", "method": "Plane-wave PAW DFT in our DFT code, with waves that fade out about a cutoff of 510 eV and end at 561, the one k-point (¼, ¼, ¼) and 0.01 eV of Gaussian smearing. A model of springs sketched routes for this step, with its possible partners and the sides from which they meet. A learned potential followed those, and proposed 4 routes. The meta-GGA r²SCAN took a single point at each one's top, and relaxed the ends of each, with all atoms free in a fixed lattice. It ran a climbing-image nudged elastic band of five inner images on 2 of them, and the one with about the lowest top is given, with a preference for the named bonds and for low ends. The screened hybrid HSE06 then relaxed that route's ends and band again. The values in the double range-separated hybrid HISS are single points on HSE06's structures. A charge's periodic images are removed by this study's own solution of Komsa and Pasquarello's model for layered dielectrics. A band edge is the bulk's in the same functional, lined up by the potential in its layer. Every functional's start, top and end were solved with a search for lower electronic states. This is one step at one site of one model, and another mechanism can be lower. The energies have no vibrations, tunnelling or temperature.", "known_errors": "Against 10 measured activation energies of H₂'s reaction with dangling bonds and of the H's loss, with zero-point terms, HSE06 was 0.35 eV off on average (16% of their size). That missed our marks, but beat predicting no change between like cases. The others' mean misses were: HISS 0.36 eV (17%), r²SCAN 0.39 eV (18%). At the Si and Ge of a channel, its barriers counted from H₂ in the gas were on average 0.33 eV too low (21%), and its energies to free an H atom 0.48 eV too high (18%). Some of the measured barriers count from H₂ dissolved in the oxide, which could move that first error by 0.1 eV (6%) either way. Those are all in Si, SiGe, SiC or SiO₂, and no other material's, passivant's or step's energy was checked. In 162 cases drawn at random, a wider search from another seed found a top over 0.1 eV lower in r²SCAN for 11, by up to 1.05 eV (65% of its barrier). In 124 cases, VASP's r²SCAN barrier on the same structures differed by 0.01 eV on average (0.9%).", "notes": ["In r²SCAN another route's end, with the products placed otherwise, lies 0.21 eV under this one's, so the barrier from there is that much higher."], "conventions": "The reaction energy is the end's less the start's. Each is this route's own local minimum, with the reactants or the products side by side, and their lowest form can lie well under it. Atoms keep their numbers in the clean stack, but for added ones and the site's own H, which follow those, and z runs across the layers. Each near atom is given in one periodic image, so a bond may cross the cell's edge. An IAO charge is an atom's charge in our DFT code's intrinsic atomic orbitals. This thin cell's gap is wider than the bulk's, so it can hold a carrier on atoms that it would leave in a thick layer.", "bonds_in_HSE06": {"broken": ["Zn53–O99", "Zn53–H261", "Hf145–H261", "Hf162–H261"], "formed": ["O99–H261"]}, "barrier_eV": {"HSE06": 1.78, "HISS": 1.97, "r²SCAN": 1.69}, "reverse_barrier_eV": {"HSE06": 0.44, "HISS": 0.49, "r²SCAN": 0.31}, "reaction_energy_eV": {"HSE06": 1.34, "HISS": 1.48, "r²SCAN": 1.38}, "agreement_of_the_functionals": {"spread_of_the_barrier": "0.28 eV, or 16% of HSE06's barrier", "all_give_the_reaction_energy_one_sign": true}, "paths": {"HSE06": {"distance_along_it_angstrom": [0.0, 0.55, 1.28, 1.99, 2.66, 3.06, 3.51], "uncorrected_energy_eV": [0.0, 0.1, 0.34, 0.83, 1.78, 1.41, 1.34], "lengths_angstrom": {"Zn53–O99": [2.11, 2.54, 3.0, 3.04, 2.82, 2.86, 2.9], "Zn53–H261": [1.73, 1.69, 1.63, 1.59, 1.73, 1.99, 2.07], "O99–H261": [2.75, 2.74, 2.64, 2.1, 1.31, 1.0, 0.98], "Hf145–H261": [2.2, 2.3, 2.87, 3.54, 4.03, 4.29, 4.44], "Hf162–H261": [2.12, 2.12, 2.03, 2.03, 2.28, 2.5, 2.64]}}, "r²SCAN": {"distance_along_it_angstrom": [0.0, 0.53, 1.1, 1.7, 2.15, 2.77, 3.47], "uncorrected_energy_eV": [0.0, 0.06, 0.21, 0.47, 0.87, 1.69, 1.38], "lengths_angstrom": {"Zn53–O99": [2.14, 2.53, 2.94, 3.12, 3.08, 2.83, 2.9], "Zn53–H261": [1.7, 1.67, 1.63, 1.58, 1.56, 1.71, 2.04], "O99–H261": [2.71, 2.7, 2.72, 2.44, 2.04, 1.31, 1.0], "Hf145–H261": [2.2, 2.28, 2.64, 3.2, 3.58, 4.02, 4.41], "Hf162–H261": [2.13, 2.13, 2.06, 2.0, 2.06, 2.28, 2.62]}}}, "hydrogen's_vibrations_in_r²SCAN": {"moving_atoms_with_all_others_held": ["H261"], "harmonic_modes_per_cm": {"start": [728, 1077, 1492], "top": ["1066i", 868, 1322], "end": [726, 929, 2926]}, "zero_point_energy_to_add_eV": {"barrier": {"H": -0.069, "D": -0.049}, "reverse_barrier": {"H": -0.148, "D": -0.105}, "reaction_energy": {"H": 0.08, "D": 0.056}}}, "rates": {"about": "Estimates as (kT/h) exp(−barrier/kT), with any zero-point term above, and with no entropy or tunnelling. They are for atoms that already lie as at that end, so the supply of a reactant isn't in them. A barrier under 0.15 eV has none, nor has a path with no top between its ends, or an end that is held or that lies over a dip. The isotope ratio is from the harmonic partition functions of the modes above. An error of 0.1 eV is a factor of 18 at 125 °C, and of 6 at 400 °C.", "forward at 125 °C": {"log10_per_second": {"HSE06": -8.7, "HISS": -11.1, "r²SCAN": -7.6}, "spread_in_decades": 3.5, "rate_over_that_with_D_for_every_moving_H": 1.9}, "forward at 400 °C": {"log10_per_second": {"HSE06": 0.3, "HISS": -1.1, "r²SCAN": 1.0}, "spread_in_decades": 2.1, "rate_over_that_with_D_for_every_moving_H": 1.6}, "reverse at 125 °C": {"log10_per_second": {"HSE06": 9.2, "HISS": 8.6, "r²SCAN": 10.9}, "spread_in_decades": 2.3, "rate_over_that_with_D_for_every_moving_H": 3.8}, "reverse at 400 °C": {"log10_per_second": {"HSE06": 11.0, "HISS": 10.6, "r²SCAN": 11.9}, "spread_in_decades": 1.3, "rate_over_that_with_D_for_every_moving_H": 2.3}}, "electrons_in_HSE06": {"gap of amorphous In₃GaZn₂O₈, eV": 2.26, "start": {"iao_charges": {"H261": -0.42, "Zn53": 1.49, "Hf162": 1.49, "Hf145": 1.53, "O99": -1.1}}, "top": {"iao_charges": {"H261": -0.06, "Zn53": 1.23, "Hf162": 1.37, "Hf145": 1.49, "O99": -0.99}, "localised orbitals over the valence edge of amorphous In₃GaZn₂O₈": [{"eV": 1.47, "spin": "both", "filling": 1.0, "largest_shares": {"H261": 0.23, "Zn53": 0.19, "O99": 0.18, "Hf162": 0.07}}, {"eV": 5.07, "spin": "both", "filling": 0.0, "largest_shares": {"Hf145": 0.14, "Hf162": 0.07, "H261": 0.06, "Zn53": 0.05}}]}, "end": {"iao_charges": {"H261": 0.26, "Zn53": 1.05, "Hf162": 1.29, "Hf145": 1.39, "O99": -0.94}, "localised orbitals over the valence edge of amorphous In₃GaZn₂O₈": [{"eV": 1.64, "spin": "both", "filling": 1.0, "largest_shares": {"Zn53": 0.32, "H261": 0.1, "Hf162": 0.1, "Hf145": 0.07}}, {"eV": 5.13, "spin": "both", "filling": 0.0, "largest_shares": {"Hf145": 0.08, "Hf162": 0.06, "H261": 0.06, "Zn53": 0.03}}]}}, "ends_in_HSE06": {"start": [{"atom": "H261", "bonds_angstrom": {"Zn53": 1.725, "Hf162": 2.125, "Hf145": 2.2}, "bond_angles_degrees": [108.0, 120.7, 125.0]}, {"atom": "Zn53", "bonds_angstrom": {"H261": 1.725, "O110": 1.923, "O94": 1.979, "O99": 2.115}, "bond_angles_degrees": [90.9, 94.0, 107.2, 116.5, 118.6, 119.9]}, {"atom": "Hf162", "bonds_angstrom": {"O256": 2.033, "O125": 2.051, "O247": 2.052, "O219": 2.088, "O106": 2.112, "H261": 2.125}}, {"atom": "Hf145", "bonds_angstrom": {"O184": 2.046, "O258": 2.066, "O224": 2.077, "O225": 2.107, "O219": 2.147, "H261": 2.2, "O67": 2.389}}, {"atom": "O99", "bonds_angstrom": {"Zn46": 1.938, "Hf148": 2.02, "Zn53": 2.115}, "bond_angles_degrees": [95.1, 123.7, 124.1]}], "end": [{"atom": "H261", "bonds_angstrom": {"O99": 0.984}}, {"atom": "Zn53", "bonds_angstrom": {"O110": 2.003, "O67": 2.069, "O94": 2.169}, "bond_angles_degrees": [80.3, 94.7, 101.9]}, {"atom": "Hf162", "bonds_angstrom": {"O256": 2.046, "O247": 2.046, "O219": 2.062, "O125": 2.073, "O106": 2.114}}, {"atom": "Hf145", "bonds_angstrom": {"O258": 2.039, "O184": 2.043, "O224": 2.072, "O225": 2.111, "O219": 2.146, "O67": 2.534}}, {"atom": "O99", "bonds_angstrom": {"H261": 0.984, "Zn46": 1.974, "Hf148": 2.126}, "bond_angles_degrees": [104.1, 112.0, 139.5]}]}, "near_atoms_in_HSE06_angstrom": {"start": {"H261": [1.65, 0.36, -0.49], "O99": [-0.97, -0.06, 0.26], "Zn53": [0.51, 1.45, 0.21], "Hf162": [1.16, -1.53, -1.34], "Zn46": [-1.19, -1.31, 1.72], "Hf148": [-2.45, 1.11, -0.46], "O125": [1.62, -2.1, 0.57], "O94": [-0.5, 2.6, -1.04], "O247": [-0.14, -0.82, -2.77], "O110": [0.76, 2.06, 2.02], "Zn49": [-0.34, 0.94, 3.11], "O96": [0.15, -0.91, 3.16], "O98": [-1.95, 2.54, 0.94], "O216": [-2.27, 0.88, -2.42], "O219": [2.47, -0.46, -2.57], "O67": [2.16, 2.89, -0.56], "O238": [-1.26, -3.18, 1.14], "O108": [-3.11, -1.34, -1.48], "Hf149": [-2.2, -3.07, -0.79], "In39": [3.34, -1.37, 1.63], "Hf145": [3.46, 1.11, -1.49], "O225": [4.17, -0.02, 0.14], "Hf141": [0.98, 3.39, -2.26], "O74": [-4.18, 0.35, 0.2], "O184": [2.58, 2.21, -2.98]}, "top, those over 0.1 Å from the start": {"H261": [0.0, 0.0, 0.0], "O99": [-1.24, -0.36, 0.21], "Zn53": [0.89, 1.48, 0.11], "Zn46": [-1.3, -1.42, 1.83], "Zn49": [-0.34, 0.96, 2.97], "O219": [2.41, -0.38, -2.47], "O108": [-3.21, -1.39, -1.57], "Hf145": [3.54, 1.15, -1.54]}, "end, those over 0.1 Å from the start": {"H261": [-0.36, -0.12, 0.23], "O99": [-1.32, -0.27, 0.4], "Zn53": [1.0, 1.43, 0.01], "Zn46": [-1.35, -1.5, 1.94], "Hf148": [-2.52, 1.24, -0.48], "O110": [0.8, 2.06, 1.9], "Zn49": [-0.36, 0.96, 2.91], "O67": [2.17, 3.03, -0.58]}}, "other_routes_in_r²SCAN": ["Its top lies 0.09 eV over the given one's."], "run_times": ["r²SCAN relaxation in our DFT code (260 atoms): 135 s on 16 vCPUs (AMD EPYC).", "r²SCAN single point with a search for lower states in our DFT code, 4 runs (260 atoms): 209 to 711 s each on 32 vCPUs (AMD EPYC, Intel Xeon).", "sketches of the reaction's routes from a model of springs: 5 s on 2 vCPUs (AMD EPYC).", "searches for saddles and their ends with a learned potential, and not DFT (260 atoms): 35 s on one shared H100.", "r²SCAN single point in our DFT code, 4 runs (260 atoms): 75 to 126 s each on 16 vCPUs (AMD EPYC, Intel Xeon).", "r²SCAN relaxation of a reaction's end in our DFT code, 8 runs (260 atoms): 147 to 688 s each on 16 vCPUs (AMD EPYC, Intel Xeon).", "r²SCAN elastic band in our DFT code, 2 runs (260 atoms): 649 to 767 s each on 32 vCPUs (AMD EPYC).", "HSE06 relaxation in our DFT code (260 atoms): 35 s on one H200.", "HSE06 single point with a search for lower states in our DFT code (260 atoms): 1,199 s on 32 vCPUs (AMD EPYC).", "HSE06 relaxation of a reaction's end in our DFT code, 2 runs (260 atoms): 22 to 23 s each on one H200.", "HSE06 elastic band in our DFT code (260 atoms): 136 s on one H200.", "HSE06 single point with a search for lower states in our DFT code, 3 runs (260 atoms): 62 to 78 s each on one H200.", "HISS single point with a search for lower states in our DFT code, 3 runs (260 atoms): 84 to 96 s each on one H200.", "HISS single point with a search for lower states in our DFT code (260 atoms): 1,479 s on 32 vCPUs (AMD EPYC).", "r²SCAN displacements of hydrogen in our DFT code, 3 runs (260 atoms): 229 to 668 s each on 16 vCPUs (AMD EPYC, Intel Xeon)."]}